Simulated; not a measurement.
{"step": "AlBrCl2* → AlBrCl* + Cl*", "face": "γ-TiAl(110)", "about": "Part of a network of reactions for the thermal atomic layer deposition of TiAl on itself. The slab was cut from the crystal at rev-vdW-DF2's lattice (a = 2.808, c = 4.064 Å), and is 8.4 Å thick, with its lowest 57% of atoms held and Al outermost. Its indices are those of the usual four-atom cell, whose a is √2 times that one. In rev-vdW-DF2 it had the lowest surface energy, by only 1 to 3%, of 8 endings of 5 low-index faces that aren't polar, each in its smallest cell, at chemical potentials midway between those of the film's equilibria with its two neighbouring solids. In rev-vdW-DF2's tests of this slab with Cl, CO and an adatom, a finer k-mesh than the energies' moved an energy of adsorption by up to 0.02 eV (1.3%), a wider cell (where the site was the same) by 0.02 eV (1.4%), and more held layers by 0.09 eV (6.0%), where the percentages are of those energies' mean size. The film is taken to be this form of the crystal, though it may grow in another, or be amorphous. The clean slab has no moment in rev-vdW-DF2, but r²SCAN+rVV10 has a magnetic state that is 5 meV an atom lower, which isn't used.", "method": "Plane-wave PAW DFT in our DFT code. rev-vdW-DF2 made the structures and vibrations, from starts that learned potentials proposed, and r²SCAN+rVV10, optB88-vdW and RPBE are single points on those structures. optB88-vdW is close kin to rev-vdW-DF2, so their agreement shows little, and RPBE has no dispersion, so it binds large fragments too weakly. A star marks what is adsorbed. Each fragment is alone in its cell on a clean face, where a film that grows is crowded and rough. Energies are electronic, with no zero-point energy unless they say so. The slab is Al48Ti36, with its lowest 48 atoms held, in a cell of 1.37 nm² by 25 Å, with a dipole correction. Its k-mesh is 2×2 shifted for structures and 3×3 for energies, which are extrapolated from a Gaussian smearing of 0.2 eV. Each energy had a search for lower electronic states. rev-vdW-DF2's also tested for a magnet, and the other methods have spin only where it found one. Wavenumbers are with the slab held still, so by the reduced mass the stretch of a bond to one of its atoms is too low, by up to about half where that atom is much the lighter. Reactants and products are each at their lowest found, and apart, from runs that aren't among those timed here. Free molecules and solids were relaxed in rev-vdW-DF2 too, in cells and meshes of their own, and each method has one cutoff for them and the slab. Atoms count as bonded within 1.22 times the sum of their covalent radii plus 0.1 Å, and hollows of different stacking aren't told apart.", "search": "The learned potential PET-MAD began 18 scans and 40 guesses with the bonds half made, and refined the lowest, which it also tried at 24 other places. Another learned potential climbed from 32 copies of the lowest tops. DFT tried 3 of the lowest paths, and a lower one may exist. Moves between sites and conformers are taken to be faster than the step. One calculator jumped between all these structures, which is the likely cause of any warning on its trajectory's energy.", "known_errors": ["Against 15 barriers of small molecules on Ru, Rh, Ir and NiAl, derived from measurements (three are those of functionals that match molecular beams, one of them RPBE), the mean absolute error was 0.41 eV (46% of the mean size) in rev-vdW-DF2, 0.50 (55%) in r²SCAN+rVV10, 0.35 (39%) in optB88-vdW and 0.16 (18%) in RPBE. On average rev-vdW-DF2 put the 7 from the gas 0.56 eV (77%) too low, the 5 splittings on the surface 0.29 eV (31%) too low and the 3 recombinations 0.28 eV (22%) too high. In rev-vdW-DF2, 29 differences between them of over 0.2 eV (0.87 on average) were 58% off, and 86% had the right sign. So rev-vdW-DF2 missed our pass mark (0.2 eV and 25%, with differences under 50% off and 85% right in sign). RPBE met it. Trends between faces are barely tested. No measured case had a halogen, a precursor or a large ligand, or was on Mo or a silicide.", "In all 26 whole reactions that were checked against tabulated enthalpies (of metal halides, carbonyls and RuO₄), all four methods put the way from the gaseous precursor to the film too far uphill, by a mean 1.6 to 1.9 eV a molecule (47% to 57% of the mean size). Their spread doesn't show this error, and how it's shared among the steps is unknown.", "A random 162 steps were searched again on PET-MAD alone, about three times as hard and from another seed. In rev-vdW-DF2 its top was over 0.1 eV lower (about 14% of a typical barrier) in 24, and that much higher in 11. Only 10 of the lower ones were converged saddles that lead to the products, and those were at most 0.5 eV lower.", "As a test of the program alone, VASP made r²SCAN+rVV10 single points on the same structures for 1099 steps of smaller fragments without spin. Its barriers differed from our DFT code's by a mean 0.004 eV (0.6% of their mean size), and by at most 0.03."], "outcome": "The top is a saddle that was converged on DFT's forces, with a negative curvature along its mode. DFT relaxations from its two sides gave the structures before and after it. Those could stop at 0.05 eV/Å, so either may be a shelf and no true minimum.", "top_above_the_reactants_eV": {"rev-vdW-DF2": 0.19, "r²SCAN+rVV10": 0.24, "optB88-vdW": 0.21, "RPBE": 0.21, "range": "0.05 eV, 24% of their mean size (0.05 eV without RPBE)"}, "top_above_the_free_molecule_eV": {"rev-vdW-DF2": -1.85, "r²SCAN+rVV10": -1.92, "optB88-vdW": -1.84, "RPBE": -1.03, "range": "0.89 eV, 54% of their mean size (0.08 eV without RPBE)", "signs": "agree"}, "reaction_energy_eV": {"rev-vdW-DF2": 0.13, "r²SCAN+rVV10": 0.18, "optB88-vdW": 0.15, "RPBE": 0.1, "range": "0.08 eV, 57% of their mean size (0.05 eV without RPBE)", "signs": "agree"}, "rates": {"about": "By transition-state theory, at kT/h over the highest in free energy of the top and the two sides, with no tunnelling, diffusion or count of equivalent paths. Where two fragments meet, a constant is per site, and is to be multiplied by both coverages. The adsorbate's atoms vibrate harmonically on a rigid slab, with imaginary modes and those under 50 cm⁻¹ raised to that, which understates the entropy of what is loosely bound.", "°C": [200, 300, 400], "forward": {"rev-vdW-DF2_zero_point_change_to_the_top_eV": -0.01, "rev-vdW-DF2_prefactor_over_the_top_at_300_°C_per_s": "5.3e+12", "log10_rate_constant_per_s": {"rev-vdW-DF2": [10.8, 11.1, 11.4], "r²SCAN+rVV10": [10.2, 10.7, 11.0], "optB88-vdW": [10.6, 11.0, 11.3], "RPBE": [10.6, 11.0, 11.3], "range": [0.6, 0.4, 0.4], "range_without_RPBE": [0.6, 0.4, 0.4]}}, "backward": {"rev-vdW-DF2_zero_point_change_to_the_top_eV": 0.0, "rev-vdW-DF2_prefactor_over_the_top_at_300_°C_per_s": "1.7e+12", "log10_rate_constant_per_s": {"rev-vdW-DF2": [11.6, 11.7, 11.8], "r²SCAN+rVV10": [11.6, 11.7, 11.8], "optB88-vdW": [11.7, 11.8, 11.9], "RPBE": [11.1, 11.3, 11.4], "range": [0.6, 0.5, 0.5], "range_without_RPBE": [0.1, 0.1, 0.1]}}, "from_the_gas": {"about": "Of an ideal gas that is trapped at every collision, and then either leaves or takes this step, on 15 sites a nm².", "collisions_per_site_and_s_at_10_Pa": [6100.0, 5500.0, 5100.0], "log10_chance_per_collision": {"rev-vdW-DF2": [0.0, 0.0, 0.0], "r²SCAN+rVV10": [0.0, 0.0, 0.0], "optB88-vdW": [0.0, 0.0, 0.0], "RPBE": [0.0, 0.0, 0.0], "range": [0.0, 0.0, 0.0], "range_without_RPBE": [0.0, 0.0, 0.0]}}}, "in_rev-vdW-DF2": {"apart": {"AlBrCl2*": "Al to 4 Al and 1 Ti; Cl to 1 Al (×2)", "AlBrCl*": "Al to 4 Al and 1 Ti; Br to 1 Al; Cl to 1 Al", "Cl*": "Cl to 2 Al"}, "along_the_path": {"before": {"eV_against_the_top_on_the_structures_mesh": -0.18, "parting_Al1–Cl3_Å": 2.37, "bonded": "Al to 4 Al and 1 Ti; Br to 1 Al; Cl to 1 Al (×2)"}, "top": {"eV_against_the_top_on_the_structures_mesh": 0.0, "parting_Al1–Cl3_Å": 3.14, "bonded": "Al to 4 Al and 1 Ti; Br to 1 Al; Cl to 1 Al (×2)"}, "after": {"eV_against_the_top_on_the_structures_mesh": -0.08, "parting_Al1–Cl3_Å": 3.65, "bonded": "Al to 4 Al and 1 Ti; Br to 1 Al; Cl to 2 Al; Cl to 1 Al"}}, "at_the_top": {"bonds_to_the_slab_Å": {"Al1–Ti(s)": [2.58], "Al1–Al(s)": [2.82, 2.84, 2.85, 2.88], "Br2–Al(s)": [2.8], "Cl3–Al(s)": [2.28], "Cl4–Al(s)": [2.59]}, "own_bonds_Å": {"Al1–Br2": 2.4, "Al1–Cl4": 2.25}, "bader_charge_e": -1.54, "bader_charges_e": {"Al1": 0.91, "Br2": -0.78, "Cl3": -0.82, "Cl4": -0.85}, "work_function_eV": {"clean": 4.29, "with_it": 4.78}, "d_band_centre_of_the_bonded_atoms_when_clean_eV": 1.13, "largest_move_of_a_slab_atom_Å": 0.15, "wavenumbers_cm-1": "66i 34 44 65 81 98 119 145 171 245 351 388", "structure_Å": "Al1 0.00 0.00 1.32; Br2 1.61 -0.98 2.80; Cl3 -1.97 -2.29 2.18; Cl4 -1.37 1.27 2.58; Ti(s) -0.01 -0.01 -1.26; Al(s) 2.15 -1.41 0.09; Al(s) -2.13 -1.40 0.08; Al(s) 2.12 1.40 -0.03; Al(s) -2.11 1.42 0.10"}}, "notes": ["No barrier was sought between the gas and its adsorbed state."], "run_times": ["a search for a fragment's poses with the learned potential PET-MAD (88 atoms): 291 s on 16 vCPUs (AMD EPYC).", "a search for a step's saddles with the learned potential PET-MAD (88 atoms): 391 s on 16 vCPUs (AMD EPYC).", "rev-vdW-DF2 search for a saddle and its ends in our DFT code, with the learned potential PET-MAD choosing the steps, 2 runs (88 atoms): 221 to 532 s each on 16 vCPUs (AMD EPYC, Intel Xeon).", "rev-vdW-DF2 relaxation of a slab in our DFT code (84 atoms): 24 s on 16 vCPUs (AMD EPYC).", "rev-vdW-DF2 single point on a slab in our DFT code, with a search for lower electronic states, 3 runs (84 to 88 atoms): 22 to 260 s each on 16 vCPUs (AMD EPYC).", "r²SCAN+rVV10 single point on a slab in our DFT code, with a search for lower electronic states, 2 runs (84 to 88 atoms): 85 to 410 s each on 16 vCPUs (AMD EPYC, Intel Xeon).", "optB88-vdW single point on a slab in our DFT code, with a search for lower electronic states, 2 runs (84 to 88 atoms): 35 to 36 s each on 16 vCPUs (AMD EPYC).", "RPBE single point on a slab in our DFT code, with a search for lower electronic states, 2 runs (84 to 88 atoms): 26 to 65 s each on 16 vCPUs (AMD EPYC, Intel Xeon).", "searches for saddles and their ends with a learned potential, and not DFT (88 atoms): 20 s on one shared H100.", "rev-vdW-DF2 force constants of an adsorbate by finite differences in our DFT code (88 atoms): 453 s on 16 vCPUs (AMD EPYC)."]}